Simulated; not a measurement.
{"formula": "Bi2GeS4", "space_group": "Pnma", "property": "refractive index and optical absorption", "method": {"name": "r²SCAN with spin–orbit coupling, by independent particles, with the shift that would give HSE06's gap without the coupling, and without excitons, local fields or phonons", "program": "dft", "known_error": "In our tests it missed 15 measured gaps of compounds of Tl, Pb or Bi by 0.4 eV on average, mostly too low, and eight refractive indices were 4% too high."}, "notes": ["Each transition is smeared by 0.1 eV, which limits how well an onset is placed.", "The remaining notes are on the crystal's structure and ground state.", "Without spin–orbit coupling, the gap in r²SCAN+rVV10 of a compound of Pb, Bi or Po can be far wider than the real one, as it is in PbTe and Bi₂Te₃.", "With spin–orbit coupling a gap in r²SCAN+rVV10 is usually too narrow, so it needn't be nearer the real one than the gap without."], "caution": "The crystal's structure or ground state is in some doubt; see the notes after the results.", "structure": {"cell": {"a": 11.921, "b": 3.934, "c": 14.656}, "sites": [["Bi", "4c", 0.0642, 0.25, 0.1026], ["Bi", "4c", 0.0893, 0.25, 0.5978], ["Ge", "4c", 0.2247, 0.25, 0.8226], ["S", "4c", 0.0309, 0.25, 0.7844], ["S", "4c", 0.0602, 0.25, 0.408], ["S", "4c", 0.2569, 0.25, 0.2104], ["S", "4c", 0.3509, 0.25, 0.4867]], "relaxed_in": "r²SCAN+rVV10", "starting_structure": "a guess, made by putting other elements into another crystal's structure, and relaxing or resizing it with learned potentials"}, "values": {"refractive_index_at_long_wavelengths": 3.72, "electronic_permittivity": 13.8, "refractive_index_at_589_nm": 4.49, "refractive_index_at_589_nm_by_polarisation": {"along a": 4.09, "along b": 4.6, "along c": 4.76}, "birefringence_at_long_wavelengths": 0.319, "birefringence_at_589_nm": 0.675, "abbe_number": null, "onset_of_direct_absorption_at_1_per_μm_eV": 1.16, "onset_above_band_gap_eV": 0.17, "onset_of_direct_absorption_at_10_per_μm_eV": 1.68, "direct_absorption_at_589_nm_per_μm": 22, "efficiency_of_an_ideal_solar_cell_0.5_μm_thick_by_direct_absorption_percent": 27.2}, "ground_state": {"method": "r²SCAN+rVV10", "program": "dft", "energy_above_hull_meV_per_atom": 60, "magnetic_order": "none"}, "notes_on_the_results": {"notes": ["Every transition is moved up by 0.28 eV, which without the coupling would make the least direct gap 1.45 eV, as in HSE06. The coupling narrows r²SCAN's least direct gap by 0.37 eV, to 0.80 eV, which the shift makes 1.08 eV. It narrows r²SCAN's band gap by 0.38 eV, and the same change turns the 1.37 eV in HSE06 into 0.99 eV.", "Some polarisation reaches 1 per μm at 1.13 eV, and at 1.25 eV all of them do, a spread of 0.12 eV. By axis, it is first reached at 1.25 eV along a, 1.15 eV along b and 1.13 eV along c.", "Up to 8 eV, the mean ε₂, smoothed, has a peak of 18 at 3.3 eV.", "Light of 589 nm lies above the direct gap, so the index there is the real part of a complex one, which we haven't tested and which can change fast with the wavelength. The mean index doesn't rise from 656 nm to 486, where it is 4.43 and 4.29, so it has no Abbe number.", "Sunlight (AM1.5G) offers 48.8 mA/cm² above the band gap of 0.99 eV, of which a film 500 nm thick on a mirror, with no reflection at its front, absorbs 42.3 by direct transitions. With only the radiative loss of a perfect absorber with that gap, a film's efficiency would be 27.2%.", "Without the coupling, by the same functional and shift, absorption would reach 1 per μm at 1.59 eV, which is 0.22 eV above its band gap of 1.37 eV; the spread between polarisations would be 0.24 eV; at 589 nm the absorption would be 6.0 per μm and the index 4.43; a film's efficiency would be 25.9%.", "The remaining notes are on the crystal's structure and ground state.", "The ground state's band edges weren't searched for again with spin–orbit coupling, so its gap with that may be too wide."]}, "run_times": {"this_property": ["r²SCAN single point (28 atoms, 12 k-points): 28 s on 4 vCPUs (AMD EPYC).", "r²SCAN single point (28 atoms, 56 k-points): 15 s on 16 vCPUs (AMD EPYC).", "r²SCAN single point with band energies, 2 runs (28 atoms, 12 k-points): 12 s (bands at 13 k-points) and 20 s (bands at 45 k-points) on 16 vCPUs (AMD EPYC).", "r²SCAN single point with band energies (28 atoms, 12 k-points, bands at 7 k-points): 35 s on 4 vCPUs (AMD EPYC).", "HSE06 single point with band energies (28 atoms, 12 k-points, bands at 9 k-points): 45 s on 32 vCPUs (AMD EPYC).", "r²SCAN+SOC single point with band energies (28 atoms, 12 k-points, with a search for the band edges over many further k-points): 56 s on 16 vCPUs (AMD EPYC).", "r²SCAN+SOC single point with independent-particle optics (28 atoms, 81 k-points, 648-point k-mesh for the optics, 250 empty bands): 2.4 h on 32 vCPUs (Intel Xeon).", "r²SCAN single point with independent-particle optics (28 atoms, 81 k-points, 648-point k-mesh for the optics, 125 empty bands): 9.8 min on 16 vCPUs (AMD EPYC).", "r²SCAN single point with independent-particle optics (28 atoms, 24 k-points, 125 empty bands): 27 min on 4 vCPUs (AMD EPYC).", "Together these used 82 vCPU-hours."]}}